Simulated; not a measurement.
{"formula": "Fr2PdAs2", "space_group": "Cmcm", "property": "spin–orbit splittings at the band edges", "method": {"name": "r²SCAN with spin–orbit coupling", "program": "dft", "known_error": "In our tests on 11 semiconductors with no atom heavier than tellurium, r²SCAN's split-off energies were typically 5% under the measured ones (in Carrier and Wei, arXiv:cond-mat/0403409), while its gaps are usually too narrow, and its spin splittings have had only one test against measurement (Sakano et al., arXiv:1205.3005)."}, "notes": ["The bands, and so the gap, were made self-consistent with spin–orbit coupling, with no atom moved.", "The crystal has an inversion, which with time reversal keeps every level twofold, so no band's spins are split.", "Coordinates of k are in the reciprocal axes of the conventional cell.", "The remaining notes are on the crystal's structure and ground state.", "Nearly all the compounds of Fr from which the hull is built are copies of like elements' compounds, so a missing competing phase is likelier than usual."], "caution": "The crystal's structure or ground state is in some doubt; see the notes after the results.", "values": {"r²SCAN_gap_without_the_coupling_eV": 1.01, "r²SCAN_gap_with_the_coupling_eV": 1.01, "valence_top_at": "near k = (0, 0, 0.48)", "conduction_bottom_at": "near k = (0.59, 0, 0.3)", "valence_spin_splitting_meV": 0, "valence_spin_splitting_coefficient_α_eV_Å": 0, "conduction_spin_splitting_meV": 0, "conduction_spin_splitting_coefficient_α_eV_Å": 0}, "structure": {"cell": {"a": 7.156, "b": 15.13, "c": 6.403}, "sites": [["Fr", "4c", 0, 0.2096, 0.25], ["Fr", "4c", 0, 0.5899, 0.25], ["Pd", "4a", 0, 0, 0], ["As", "8g", 0.1678, 0.9002, 0.25]], "relaxed_in": "r²SCAN+rVV10", "starting_structure": "a guess, made by putting other elements into another crystal's structure, with its cell estimated from like compounds, by learned potentials and a fit to DFT's volumes"}, "ground_state": {"method": "r²SCAN+rVV10", "program": "dft", "energy_above_hull_meV_per_atom": 0, "magnetic_order": "none"}, "notes_on_the_results": {"notes": ["Without the coupling, neither edge is a threefold level that lies clear of the other bands, so no split-off energy is given.", "The remaining notes are on the crystal's structure and ground state.", "At its size, the gap in r²SCAN+rVV10 is typically 20 to 40% too narrow, by our tests, and can be under half the real one."]}, "run_times": {"this_property": ["r²SCAN single point, 2 runs (10 atoms): 33 s (36 k-points) and 67 s (120 k-points) on 4 vCPUs (Intel Xeon).", "r²SCAN single point with band energies, 3 runs (10 atoms, 36 k-points): from 54 s (bands at 22 k-points) to 76 s (bands at 52 k-points) on 4 vCPUs (Intel Xeon), summing to 3.1 min.", "r²SCAN+SOC single point with band energies (10 atoms, 36 k-points, with a search for the band edges over many further k-points): 9.5 min on 16 vCPUs (Intel Xeon).", "Together these used 2.9 vCPU-hours."]}}